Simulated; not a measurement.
{"formula": "La3BiS6", "space_group": "R-3", "property": "large polarons", "method": {"name": "r²SCAN+rVV10, by Fröhlich's model and Feynman's solution of it, from the band masses, the Born charges and the vibrations at Γ, with the response to a field in r²SCAN", "program": "dft", "known_error": "In our tests on six simple semiconductors and halides, the electrons' coupling lay within 20% of the value that follows from measurements in five (listed by Devreese, arXiv:cond-mat/0004497) and was half of it in CuCl (whose measured phonon we took from memory), and holes, edges of d or f bands and compounds of Pb, Bi or Po weren't tested."}, "notes": ["Spin–orbit coupling is left out. Where an edge is made of the levels of Bi, other than s levels, it can change that carrier's mass severalfold, and the other values change with the mass.", "Masses are in electron masses, at the polar phonons' energy from each band edge, and α is the Fröhlich coupling. The model leaves out short-range forces, which can trap a carrier whatever its α.", "Here k is in the reciprocal vectors of the cell that is given.", "The remaining notes are on the crystal's structure and ground state.", "Without spin–orbit coupling, the gap in r²SCAN+rVV10 of a compound of Pb, Bi or Po can be far wider than the real one, as it is in PbTe and Bi₂Te₃.", "With spin–orbit coupling a gap in r²SCAN+rVV10 is usually too narrow, so it needn't be nearer the real one than the gap without."], "caution": "Some of these results are doubtful; see the notes after them.", "values": {"electron_frohlich_coupling": 2.26, "electron_polaron_binding_meV": 82, "electron_polaron_mass_m_e": 2.4, "hole_frohlich_coupling": 2.18, "hole_polaron_binding_meV": 79, "hole_polaron_mass_m_e": 1.9, "mean_longitudinal_polar_phonon_meV": 35}, "structure": {"cell": {"a": 11.995, "c": 14.15}, "sites": [["La", "18f", 0.0471, 0.2689, 0.2036], ["Bi", "3a", 0, 0, 0], ["Bi", "3b", 0, 0, 0.5], ["S", "18f", 0.0222, 0.2124, 0.4009], ["S", "18f", 0.031, 0.1912, 0.876]], "relaxed_in": "r²SCAN+rVV10", "starting_structure": "a calculated one from the Alexandria database"}, "ground_state": {"method": "r²SCAN+rVV10", "program": "dft", "energy_above_hull_meV_per_atom": 78, "magnetic_order": "none"}, "notes_on_the_results": {"notes": ["ε∞ is 6.27 and ε₀ is 17.4, and 1/ε∞ − 1/ε₀, as a mean over directions, is 0.102. The longitudinal polar modes that screen most lie between 24 and 39 meV.", "Electrons, at Γ: the conductivity mass is 1.4, and α uses ⟨√m⟩² = 1.3. Summed over the polar modes, α is 2.26, and with a mean phonon of 35 meV the length √(ħ/2mω) is 9.3 Å. The polaron is bound by 82.2 meV, and its mass is 2.4. With the band's anisotropy, the coupling adds to the polaron's mass, to first order, as α = 2.63 would in a round band. By direction and band, the masses run from about 0.47 to 2.1 or more, so one mass stands for them only roughly.", "Holes, at the zone-boundary point k = (0.5, 0.5, 0): the conductivity mass is 1.2, and α uses ⟨√m⟩² = 1.2. Summed over the polar modes, α is 2.18, and with a mean phonon of 35 meV the length √(ħ/2mω) is 9.6 Å. The polaron is bound by 79.2 meV, and its mass is 1.9. By direction and band, the masses run from about 0.74 to 2.5 or more, so one mass stands for them only roughly.", "Each band within 0.12 eV of an edge is calculated out to 0.4 Å⁻¹ from it, and interpolated smoothly between the calculated directions. The conductivity mass is from the carriers' mean squared speed in those bands, by Boltzmann's weights. Their kT is set to two fifths of the phonons' energy, so that a parabolic band's current would be carried at that energy.", "For the coupling and the range of masses, a band is taken as a parabola in each direction, which understates α and the polaron's mass where it flattens further out. Where it doesn't reach the phonons' energy, the parabola is fitted where it comes nearest to that, and is rough. In the coupling, a split-off band counts by its Boltzmann factor at 300 K, or is left out if it's over 0.04 eV away and flat in some direction. A polaron's mass is the conductivity mass times the factor that Feynman's whole solution gives for the ellipsoid that best fits its band."]}, "run_times": {"this_property": ["r²SCAN+rVV10 finite-difference Γ-point phonons with their ground state (20 atoms, 32 k-points): 3.0 min on 16 vCPUs (AMD EPYC).", "r²SCAN DFPT permittivity and Born charges with their ground state (20 atoms, 32 k-points, further k-points of its own for the field's response): 34 s on 16 vCPUs (AMD EPYC).", "r²SCAN+rVV10 single point with band energies, 2 runs (20 atoms, 3×3×3 k-mesh): 27 s (bands at 77 k-points) and 32 s (bands at 189 k-points) on 16 vCPUs (AMD EPYC).", "Together these used 73 vCPU-minutes."]}}